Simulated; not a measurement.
{"formula": "Sr2RuAgN", "space_group": "P4/mmm", "property": "optical response and colour of a metal", "method": {"name": "r²SCAN", "program": "dft", "known_error": "In our tests on 21 metals, its reflectance near 633 nm missed the measured one by 4 percentage points in the median, but by 19 to 28 in copper, TiN and AuAl₂, and in an earlier test by 38 in VN."}, "notes": ["The spectrum is that of independent particles, without local fields or spin–orbit coupling. The free electrons' damping isn't calculated, but taken as 0.1 eV. The transitions between bands are smeared by 0.1 eV, and their lifetimes, which would smooth peaks and dips, are left out.", "A reflectance is a flat surface's at normal incidence, and the colour is that of its mirror reflection in daylight. They and ε are means over polarisations. The film is free-standing and has that mean ε, and the sunlight is AM1.5G. The sphere is far smaller than the wavelength, and a value for a range is a mean over photon energy.", "r²SCAN puts the filled d bands of Ag too high, so any transitions from them begin too low, in a true metal by some tenths of an eV.", "The lowest plasmon is taken as the first energy at which ε₁ rises through zero with an ε₂ under 2, or under 5 if that zero is sharp. The strongest peak of energy loss can lie far higher. Over 8 eV ε₁ often grazes zero, so the plasmon can be many eV wide, and another zero could have counted. Its energy hasn't been tested against measurement."], "structure": {"cell": {"a": 5.425, "c": 3.788}, "sites": [["Sr", "2e", 0, 0.5, 0.5], ["Ru", "1a", 0, 0, 0], ["Ag", "1c", 0.5, 0.5, 0], ["N", "1b", 0, 0, 0.5]], "relaxed_in": "r²SCAN", "starting_structure": "a calculated one from the Alexandria database"}, "values": {"unscreened_plasma_energy_of_free_electrons_eV": 4.4, "least_unscreened_plasma_energy_over_polarisations_eV": 2.34, "polarisation_of_plasmon_and_onset": "along c", "lowest_plasmon_eV": 8.31, "interband_onset_eV": null, "reflectance_percent": {"450 nm": 50, "550 nm": 48, "633 nm": 51, "650 nm": 52}, "permittivity_at_633_nm": {"ε1": -2.9, "ε2": 9.8}, "interband_ε2": {"0.5 eV": 22, "0.75 eV": 27, "1 eV": 23, "1.25 eV": 20, "1.5 eV": 13, "2 eV": 9.4, "3 eV": 6.2, "5 eV": 4.2}, "plasmonic_quality_−ε1/ε2_at_633_nm": 0.29, "colour_CIELAB": {"L*": 75, "a*": 1, "b*": -1, "C*": 2}, "sunlight_absorbed_by_an_opaque_piece_percent": 42, "daylight_through_a_10_nm_film_percent": 40, "width_of_hyperbolic_range_eV": 0.0, "absorption_of_a_small_sphere_in_water_um2_per_um3": {"400 to 700 nm": 30, "700 to 1350 nm": 7.2}, "mean_interband_ε2_from_800_to_2500_nm": 21}, "ground_state": {"method": "r²SCAN", "program": "dft", "energy_above_hull_meV_per_atom": 38, "magnetic_order": "none"}, "notes_on_the_results": {"notes": ["The free electrons' plasma energy is 4.40 eV (2.3 across c and 6.9 along c). The plasmon is given for light polarised along c, where the crystal conducts best. That polarisation's ε₁ first rises through zero at 4.50 eV, but with an ε₂ of 3.6 that is too damped to count as a plasmon. With such a loss a zero counts only if its width is under a fifth of its energy, and this one's width is 2.46 eV. The lowest zero that is sharp, or has little loss, is the plasmon at 8.31 eV.", "Up to 8 eV, the mean ε₂ of the transitions between bands has local peaks of 27 at 0.8 eV, 4.2 at 5.0 eV and 3.4 at 6.8 eV. For light polarised along c, the ε₂ of the transitions between bands is already over 1 at 0.3 eV, the lowest energy that is looked at, so no onset is given. A clear window, in which it stays under 1 just above the plasmon, is looked for only where the plasmon lies under 5 eV.", "At 633 nm, by axis, ε is −0.56 + 11i across c and −7.6 + 8.3i along c. Depending on the polarisation, it reflects 44% across c and 64% along c, a contrast of 19 points by the unrounded values.", "Between 0.5 and 5 eV, a small sphere of it in water absorbs with its most prominent peak at 3.88 eV, where its cross-section for each volume is 78 μm² per μm³ and ε is −1.1 + 3.3i for the polarisation that absorbs most. The sphere's plasmon needs ε₁ near −3.5 and a small ε₂.", "From 5.06 eV to 5.75 eV, ε₁ is negative for one polarisation and positive for another, and that is the widest of several such stretches. But to count as hyperbolic it has to be larger in size than ε₂ in both, and no such range is 0.05 eV wide. Within that stretch it comes nearest at 5.40 eV, where ε is 0.35 + 3.3i across c and −0.34 + 3.6i along c."]}, "run_times": {"this_property": ["r²SCAN single point with independent-particle optics (5 atoms, 512 k-points, 81 bands, k·p interpolation between the k-points): 46 s on 4 vCPUs (AMD EPYC)."]}}